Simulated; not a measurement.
{"formula": "BaNiH6", "space_group": "R-3m", "property": "spin–orbit splittings at the band edges", "method": {"name": "r²SCAN with spin–orbit coupling", "program": "dft", "known_error": "In our tests on 11 semiconductors with no atom heavier than tellurium, r²SCAN's split-off energies were typically 5% under the measured ones (in Carrier and Wei, arXiv:cond-mat/0403409), while its gaps are usually too narrow, and its spin splittings have had only one test against measurement (Sakano et al., arXiv:1205.3005)."}, "notes": ["The bands, and so the gap, were made self-consistent with spin–orbit coupling, with no atom moved.", "The crystal has an inversion, which with time reversal keeps every level twofold, so no band's spins are split.", "Coordinates of k are in the reciprocal axes of the conventional cell.", "The remaining notes are on the crystal's structure and ground state.", "The gap in r²SCAN is typically 20 to 30% too narrow, by our tests."], "structure": {"cell": {"a": 4.977, "c": 12.229}, "sites": [["Ba", "3a", 0, 0, 0], ["Ni", "3b", 0, 0, 0.5], ["H", "18h", 0.1432, 0.8568, 0.4322]], "relaxed_in": "r²SCAN", "starting_structure": "a calculated one from the Alexandria database"}, "values": {"r²SCAN_gap_without_the_coupling_eV": 2.63, "r²SCAN_gap_with_the_coupling_eV": 2.62, "valence_top_at": "Γ", "conduction_bottom_at": "zone-boundary point k = (0, 0.5, 1)", "valence_split_off_energy_eV": 0.099, "valence_spin_splitting_meV": 0, "valence_spin_splitting_coefficient_α_eV_Å": 0, "conduction_spin_splitting_meV": 0, "conduction_spin_splitting_coefficient_α_eV_Å": 0}, "ground_state": {"method": "r²SCAN", "program": "dft", "energy_above_hull_meV_per_atom": 0, "magnetic_order": "none"}, "notes_on_the_results": {"notes": ["Without the coupling, the valence edge at Γ has three levels within 190 meV. With it, the second pair of levels there lies 168 meV lower than the first, and the third 243 meV lower. That fits one threefold level which the crystal field has split, with a split-off energy of 99 meV, though the levels' orbitals weren't examined.", "Without the coupling, the conduction edge isn't a threefold level that lies clear of the other bands, so it gets no split-off energy."]}, "run_times": {"this_property": ["r²SCAN+SOC single point with band energies (8 atoms, 5×5×5 k-mesh, with a search for the band edges over many further k-points): 4 s on 16 vCPUs (AMD EPYC)."]}}